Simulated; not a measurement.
{"formula": "TaNiAl", "space_group": "Imma", "property": "relaxed structure and formation energy", "method": {"name": "r²SCAN", "program": "dft", "known_error": "On magnetic metals in our tests, it missed measured formation enthalpies by 0.08 eV per atom and volumes by 2% on average. Its competing phases and elements may have used any of our builds. Put on one zero, their energies agreed within 0.13 meV per atom in nine of ten, but about one magnetic run in fifty ended in another state."}, "notes": ["A learned potential took the relaxation's first steps, and DFT finished it. No distortion of lower symmetry was looked for, except any that an order of spins or orbitals brings, so the crystal may be unstable against one.", "The values with spin–orbit coupling rest on a further run, with no atom moved and the spins started along c. All the others leave it out.", "The hull is built from a list of measured and predicted phases of these elements, in the same method. Most of those were relaxed by a learned potential and then loosely by DFT, which in a few left the potential's cell as it was.", "In our tests the cohesive energies of 22 transition metals missed by 0.4 eV per atom on average, and a compound carries its elements' errors in proportion.", "The states at the Fermi level are averaged over about 0.1 eV.", "The formation energy is relative to bcc Ta, ferromagnetic fcc Ni and fcc Al."], "caution": "Some of these results are doubtful; see the notes after them.", "structure": {"cell": {"a": 4.861, "b": 4.995, "c": 6.832}, "sites": [["Ta", "4e", 0, 0.25, 0.6254], ["Ni", "4c", 0.25, 0.25, 0.25], ["Al", "4a", 0, 0, 0]], "relaxed_in": "r²SCAN", "before_relaxation": {"source": "a calculated one from the Alexandria database", "space_group": "Imma", "cell": {"a": 4.887, "b": 5.034, "c": 6.887}, "sites": [["Ta", "4e", 0, 0.25, 0.6273], ["Ni", "4c", 0.25, 0.25, 0.25], ["Al", "4a", 0, 0, 0]]}}, "values": {"formation_energy_eV_per_atom": -0.489, "energy_above_hull_meV_per_atom": 0, "cohesive_energy_eV_per_atom": 5.89, "band_gap_eV": 0.0, "states_at_fermi_level_per_eV_per_atom": 0.62, "unenhanced_sommerfeld_coefficient_mJ_per_K2_per_mol_of_atoms": 1.46, "density_g_per_cm3": 10.67, "volume_Å3_per_atom": 13.83, "magnetic_order": "ferromagnetic", "kind_of_order_is_decided_in_this_method": false, "net_moment_μB_per_formula_unit": 0.33, "formation_energy_with_spin_orbit_eV_per_atom": -0.492, "band_gap_with_spin_orbit_eV": 0.0, "states_at_fermi_level_with_spin_orbit_per_eV_per_atom": 0.63, "dimensions_of_bonding": 3, "is_polar": false, "nearest_neighbours_Å": {"Ni–Ni": 2.43, "Ni–Al": 2.44, "Ta–Ni": 2.84}, "neighbours": {"Ta": "6 Ni (2 at 2.84 and 4 at 2.91 Å), 6 Al (2 at 2.85 and 4 at 2.86 Å) and 4 Ta (2 at 2.97 and 2 at 3.03 Å)", "Ni": "2 Ni at 2.43 Å, 4 Al at 2.44 Å and 6 Ta (2 at 2.84 and 4 at 2.91 Å) [icosahedron]", "Al": "4 Ni at 2.44 Å, 2 Al at 2.50 Å and 6 Ta (2 at 2.85 and 4 at 2.86 Å) [icosahedron]"}, "lowest_mixture_of_other_formulas": [{"formula": "NiAl", "space_group": "Pm-3m", "share_of_atoms": 0.333, "formation_energy_eV_per_atom": -0.676, "structure_is_from": "the Materials Project"}, {"formula": "Ta2Ni", "space_group": "I4/mcm", "share_of_atoms": 0.333, "formation_energy_eV_per_atom": -0.253, "structure_is_from": "the Materials Project"}, {"formula": "Ta2NiAl3", "space_group": "P6_3/mmc", "share_of_atoms": 0.333, "formation_energy_eV_per_atom": -0.532, "structure_is_from": "Alexandria"}], "energy_above_that_mixture_meV_per_atom": -2}, "notes_on_the_results": {"notes": ["Another structure of this formula, one from the Materials Project in space group Amm2, lies 34 meV per atom above the crystal.", "The relaxed crystal is itself among the listed phases, one from Alexandria.", "The magnetic order is undecided, since the lowest states are too close to rank with confidence. DFT often gives a metal weak moments that the real one lacks, so this one's may not be real."]}, "run_times": {"relaxation_and_ground_state": ["The learned potential PET-OMat, first guess at the structure, which DFT may not use (6 atoms): 9 s on 4 vCPUs (AMD EPYC).", "r²SCAN single point, 11 runs: from 6 s (6 atoms, 7×7×7 k-mesh, light settings) to 24 s (12 atoms, 200 k-points, spin-polarised, light settings) on 4 vCPUs (AMD EPYC), summing to 2.4 min.", "r²SCAN single point, 3 runs (12 atoms, spin-polarised, light settings): from 10 s (256 k-points) to 29 s (216 k-points) on 16 vCPUs (AMD EPYC), summing to 63 s.", "r²SCAN relaxation (6 atoms, 8×8×8 k-mesh, spin-polarised, 5 steps): 12 s on 16 vCPUs (AMD EPYC).", "r²SCAN relaxation (6 atoms, 8×8×8 k-mesh, 5 steps): 16 s on 4 vCPUs (AMD EPYC).", "r²SCAN single point with band energies (6 atoms, 10×10×10 k-mesh, bands at 433 k-points, spin-polarised): 13 s on 16 vCPUs (AMD EPYC).", "r²SCAN single point with density of states (6 atoms, 6×6×6 k-mesh, 12×12×12 k-mesh for the density of states, spin-polarised): 8 s on 16 vCPUs (AMD EPYC).", "r²SCAN+SOC single point with density of states (6 atoms, 6×6×6 k-mesh, 12×12×12 k-mesh for the density of states): 28 s on 16 vCPUs (Intel Xeon).", "Together these used 44 vCPU-minutes."]}}